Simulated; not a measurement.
{"fragment": "ScCp", "formula": "ScC5H5", "abbreviations": {"Cp": "cyclopentadienyl, C5H5"}, "face": "Al₃Sc(111)", "about": "Part of a network of reactions for the thermal atomic layer deposition of Al3Sc on itself. The slab was cut from the crystal at rev-vdW-DF2's lattice (a = 4.094 Å), and is 7.3 Å thick, with its lowest 50% of atoms held and Al and Sc outermost. In rev-vdW-DF2 it had the lowest surface energy of 9 endings of 5 low-index faces that aren't polar, each in its smallest cell, at chemical potentials midway between those of the film's equilibria with its two neighbouring solids. In rev-vdW-DF2's tests of this slab with Cl, CO and an adatom, a finer k-mesh than the energies' moved an energy of adsorption by up to 0.03 eV (2.3%), a wider cell (where the site was the same) by 0.04 eV (2.8%), and more held layers by 0.11 eV (7.6%), where the percentages are of those energies' mean size.", "method": "Plane-wave PAW DFT. rev-vdW-DF2 made the structures and vibrations, from starts that learned potentials proposed, and r²SCAN+rVV10, optB88-vdW and RPBE are single points on those structures. optB88-vdW is close kin to rev-vdW-DF2, so their agreement shows little, and RPBE has no dispersion, so it binds large fragments too weakly. A star marks what is adsorbed. Each fragment is alone in its cell on a clean face, where a film that grows is crowded and rough. Energies are electronic, with no zero-point energy unless they say so. The slab is Al48Sc16, with its lowest 32 atoms held, in a cell of 1.16 nm² by 25 Å, with a dipole correction. Its k-mesh is 2×2 shifted for structures and 3×3 shifted for energies, which are extrapolated from a Gaussian smearing of 0.2 eV. Each energy had a search for lower electronic states. rev-vdW-DF2's also tested for a magnet, and the other methods have spin only where it found one. Free molecules and solids were relaxed in rev-vdW-DF2 too, in cells and meshes of their own, and each method has one cutoff for them and the slab. Atoms count as bonded within 1.22 times the sum of their covalent radii plus 0.1 Å, and hollows of different stacking aren't told apart. Wavenumbers are with the slab held still, so by the reduced mass the stretch of a bond to one of its atoms is too low, by up to about half where that atom is much the lighter.", "search": "The learned potential PET-MAD relaxed 112 starts, which were made by docking it at random sites. It then tried 96 changes to the lowest. Another learned potential relaxed 144 more starts. DFT relaxed 5 of the proposed structures.", "known_errors": ["Against 9 binding energies of H, O and small molecules on Ru, Rh and Ir, derived from measurements, the mean absolute error was 0.33 eV (29% of the mean size) in rev-vdW-DF2, 0.49 (43%) in r²SCAN+rVV10, 0.33 (29%) in optB88-vdW and 0.29 (25%) in RPBE. In rev-vdW-DF2, all of them were too strong. RPBE's error is mostly that of NH₃ and two alkanes, which it binds too weakly or not at all. In rev-vdW-DF2, 7 differences between them of over 0.2 eV (0.61 on average) were 25% off, and 100% had the right sign. So rev-vdW-DF2 missed our pass mark (0.2 eV and 25%, with differences under 50% off and 85% right in sign). Trends between faces are barely tested. No measured case had a halogen, a precursor or a large ligand, or was on Mo or a compound.", "In all 26 whole reactions that were checked against tabulated enthalpies (of metal halides, carbonyls and RuO₄), all four methods put the way from the gaseous precursor to the film too far uphill, by a mean 1.6 to 1.9 eV a molecule (47% to 57% of the mean size). Their spread doesn't show this error, and how it's shared among the steps is unknown.", "A random 75 early fragments were searched again, about three times as hard and from another seed. In rev-vdW-DF2 that found a state over 0.1 eV lower (3% of a mean formation energy) in 6 of them, by at most 0.8 eV. The larger ones among them had had about 50 to 65 starts on PET-MAD, where later ones have 112."], "first_starts_that_became_something_else_on_PET-MAD": {"ScH(cyclo[CCHCHCHCH])*": 2}, "formation_energy_eV": {"reaction": "Sc(solid) + 5 CH4(g) → Sc(Cp)* + 7.5 H2(g)", "rev-vdW-DF2": 3.57, "r²SCAN+rVV10": 4.06, "optB88-vdW": 3.52, "RPBE": 4.68, "range": "1.16 eV, 29% of their mean size (0.54 eV without RPBE)", "signs": "agree"}, "in_rev-vdW-DF2": {"bonded": "Sc to 3 Al and 1 Sc", "bonds_to_the_slab_Å": {"Sc1–Al(s)": [2.77, 2.78, 2.94], "Sc1–Sc(s)": [3.69]}, "own_bonds_Å": {"Sc1–C2": 2.43, "Sc1–C4": 2.47, "C2–C4": 1.42, "Sc1–C6": 2.48, "C4–C6": 1.42, "Sc1–C8": 2.47, "C6–C8": 1.42, "Sc1–C10": 2.43, "C2–C10": 1.43, "C8–C10": 1.42}, "bader_charge_e": 0.76, "bader_charges_e": {"Sc1": 1.39, "C2": -0.18, "C4": -0.14, "C6": -0.18, "C8": -0.15, "C10": -0.18}, "work_function_eV": {"clean": 4.43, "with_it": 3.83}, "d_band_centre_of_the_bonded_atoms_when_clean_eV": 1.95, "largest_move_of_a_slab_atom_Å": 0.2, "wavenumbers_cm-1": "37 43 59 96 103 159 284 288 363 600 600 764 766 805 825 828 862 901 981 998 1035 1047 1112 1234 1346 1350 1414 1415 2996 3113 3123 3133 3138", "poses_and_their_eV_above_it_on_the_structures_mesh": [["Sc to 3 Al and 1 Sc", 0.0], ["Sc to 3 Al", 0.0]], "structure_Å": "Sc1 0.00 0.00 2.09; C2 0.88 -0.36 4.32; H3 0.62 -1.28 4.85; C4 2.02 -0.17 3.50; H5 2.78 -0.91 3.27; C6 1.99 1.17 3.01; H7 2.79 1.66 2.44; C8 0.83 1.81 3.55; H9 0.53 2.83 3.35; C10 0.15 0.87 4.35; H11 -0.78 1.05 4.90; Sc(s) 2.57 1.48 -0.12; Al(s) -0.30 1.60 -0.16; Al(s) 1.25 -1.07 -0.15; Al(s) -1.77 -1.02 -0.03"}, "run_times": ["a search for a fragment's poses with the learned potential PET-MAD (75 atoms): 508 s on 16 vCPUs (Intel Xeon).", "relaxations with a learned potential, and not DFT (75 atoms): 15 s on one shared H100.", "rev-vdW-DF2 relaxation of a slab, 6 runs (64 to 75 atoms): 17 to 567 s each on 16 vCPUs (AMD EPYC, Intel Xeon).", "rev-vdW-DF2 single point on a slab, with a search for lower electronic states, 3 runs (64 to 75 atoms): 14 to 213 s each on 16 vCPUs (AMD EPYC).", "r²SCAN+rVV10 single point on a slab, with a search for lower electronic states, 2 runs (64 to 75 atoms): 59 to 103 s each on 16 vCPUs (AMD EPYC).", "optB88-vdW single point on a slab, with a search for lower electronic states, 2 runs (64 to 75 atoms): 23 to 49 s each on 16 vCPUs (AMD EPYC).", "RPBE single point on a slab, with a search for lower electronic states, 2 runs (64 to 75 atoms): 12 to 30 s each on 16 vCPUs (AMD EPYC).", "rev-vdW-DF2 force constants of an adsorbate by finite differences in the DFT code, 2 runs (75 atoms): 475 to 696 s each on 16 vCPUs (AMD EPYC, Intel Xeon)."]}